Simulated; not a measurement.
{"formula": "Hf6PdGa2", "space_group": "P-62m", "property": "relaxed structure and formation energy", "method": {"name": "r²SCAN", "program": "dft", "known_error": "On alloys and other crystals with few anions or none in our tests, it missed measured formation enthalpies by 0.05 eV per atom and volumes by 1.5% on average. Its competing phases and elements may have used any of our builds. Put on one zero, their energies agreed within 0.13 meV per atom in nine of ten, but about one magnetic run in fifty ended in another state."}, "notes": ["A learned potential took the relaxation's first steps, and DFT finished it. No distortion of lower symmetry was looked for, except any that an order of spins or orbitals brings, so the crystal may be unstable against one.", "The values with spin–orbit coupling rest on a further run, with no atom moved. All the others leave it out.", "The hull is built from a list of measured and predicted phases of these elements, in the same method. Most of those were relaxed by a learned potential and then loosely by DFT, which in a few left the potential's cell as it was.", "In our tests the cohesive energies of 22 transition metals missed by 0.4 eV per atom on average, and a compound carries its elements' errors in proportion.", "The states at the Fermi level are averaged over about 0.1 eV.", "A label such as Hf1 counts that element's sites, in the structure's order.", "The formation energy is relative to hcp Hf, fcc Pd (ferromagnetic in r²SCAN, unlike the real metal; the moments lower that metal by about 10 meV per Pd atom) and α-Ga.", "Our list of phases has no other structure of this formula, so none was compared."], "structure": {"cell": {"a": 7.833, "c": 3.351}, "sites": [["Hf", "3f", 0.4013, 0, 0], ["Hf", "3g", 0.7328, 0, 0.5], ["Pd", "1a", 0, 0, 0], ["Ga", "2d", "1/3", "2/3", 0.5]], "relaxed_in": "r²SCAN", "before_relaxation": {"source": "a calculated one from the Alexandria database", "space_group": "P-62m", "cell": {"a": 7.89, "c": 3.342}, "sites": [["Hf", "3f", 0.4006, 0, 0], ["Hf", "3g", 0.7317, 0, 0.5], ["Pd", "1a", 0, 0, 0], ["Ga", "2d", "1/3", "2/3", 0.5]]}}, "values": {"formation_energy_eV_per_atom": -0.441, "energy_above_hull_meV_per_atom": 41, "cohesive_energy_eV_per_atom": 5.77, "band_gap_eV": 0.0, "states_at_fermi_level_per_eV_per_atom": 0.73, "unenhanced_sommerfeld_coefficient_mJ_per_K2_per_mol_of_atoms": 1.72, "density_g_per_cm3": 12.28, "volume_Å3_per_atom": 19.79, "magnetic_order": "none", "formation_energy_with_spin_orbit_eV_per_atom": -0.443, "band_gap_with_spin_orbit_eV": 0.0, "states_at_fermi_level_with_spin_orbit_per_eV_per_atom": 0.72, "dimensions_of_bonding": 3, "is_polar": false, "nearest_neighbours_Å": {"Hf–Pd": 2.68, "Hf–Ga": 2.91}, "neighbours": {"Hf1": "4 Ga at 2.92 Å, 8 Hf (2 at 3.09, 4 at 3.24 and 2 at 3.35 Å) and 1 Pd at 3.14 Å", "Hf2": "2 Pd at 2.68 Å, 2 Ga at 2.91 Å and 10 Hf at 3.09 to 3.62 Å", "Pd": "9 Hf (6 at 2.68 and 3 at 3.14 Å)", "Ga": "9 Hf (3 at 2.91 and 6 at 2.92 Å)"}, "shortest_distances_of_other_pairs_Å": {"Pd–Pd": 3.35, "Ga–Ga": 3.35}, "lowest_mixture_of_other_formulas": [{"formula": "Hf2Ga", "space_group": "I4/mcm", "share_of_atoms": 0.667, "formation_energy_eV_per_atom": -0.466, "structure_is_from": "the Materials Project"}, {"formula": "Hf2Pd", "space_group": "I4/mmm", "share_of_atoms": 0.333, "formation_energy_eV_per_atom": -0.514, "structure_is_from": "the Materials Project"}], "energy_above_that_mixture_meV_per_atom": 41}, "notes_on_the_results": {"notes": ["No lower state came from starting with parallel or opposed spins."]}, "run_times": {"relaxation_and_ground_state": ["The learned potential PET-MAD, first guess at the structure, which DFT may not use (9 atoms): 12 s on 4 vCPUs (AMD EPYC).", "r²SCAN single point, 11 runs (9 atoms): from 27 s (396 k-points, light settings) to 87 s (275 k-points, spin-polarised, light settings) on 4 vCPUs (Intel Xeon), summing to 8.3 min.", "r²SCAN single point, 2 runs (18 atoms, spin-polarised, light settings): 19 s (150 k-points) and 32 s (198 k-points) on 16 vCPUs (AMD EPYC).", "r²SCAN relaxation (9 atoms, 275 k-points, 6 steps): 89 s on 4 vCPUs (Intel Xeon).", "r²SCAN relaxation (9 atoms, 735 k-points, 4 steps): 21 s on 16 vCPUs (Intel Xeon).", "r²SCAN single point with band energies (9 atoms, 300 k-points, bands at 144 k-points): 21 s on 16 vCPUs (Intel Xeon).", "r²SCAN single point with density of states (9 atoms, 144 k-points, 1,152-point k-mesh for the density of states): 58 s on 4 vCPUs (Intel Xeon).", "r²SCAN+SOC single point with density of states (9 atoms, 144 k-points, 1,152-point k-mesh for the density of states): 24 s on 16 vCPUs (AMD EPYC).", "Together these used 75 vCPU-minutes."]}}